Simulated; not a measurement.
{"formula": "Lu", "space_group": "P6_3/mmc", "property": "sound speeds, the Debye temperature, and rough estimates of the thermal conductivity", "method": {"name": "Christoffel's equation for sound, starting from the crystal as relaxed in AM05", "program": "VASP 6.6.1", "run_in": "AM05", "by_quantity": ["Debye temperature, longitudinal speed of sound, transverse speed of sound: AM05, from the elastic constants"], "in_general": "The elastic constants, from strained cells in the ground state's own method, give the speeds and the Debye temperature. Cahill's model gives the conductivity of a glass, and Slack's formula a rough one for the crystal, with no scattering calculated and the anharmonicity guessed from Poisson's ratio. In our test on 51 measured crystals, with r²SCAN's elastic constants, Slack's was typically off by a factor of 2.6, either way. The ground state's own program gives the stresses. Our own scripts fit the elastic constants to them, and apply the published formulas."}, "values": {"longitudinal_sound_speed_of_a_polycrystal_in_km/s": 3.04, "shear_sound_speed_of_a_polycrystal_in_km/s": 1.84, "Debye_mean_of_the_sound_speeds_in_km/s": 2.03, "highest_sound_speed_in_any_direction_in_km/s": 3.12, "lowest_sound_speed_in_any_direction_in_km/s": 1.8, "acoustic_impedance_of_a_polycrystal_in_MRayl": 31.7, "Debye_temperature_from_the_elastic_constants_in_K": 199, "least_lattice_thermal_conductivity_at_300_K_by_Cahill's_model_in_W/(m_K)": 0.4, "lattice_thermal_conductivity_at_300_K_by_Slack's_formula_in_W/(m_K)": null}, "structure": {"cell": {"a": 3.459, "c": 5.38}, "sites": [["Lu", "2c", "1/3", "2/3", 0.25]], "relaxed_in": "AM05", "starting_structure": "a measured one from the Crystallography Open Database"}, "notes_on_the_results": {"notes": ["Sound, from the elastic constants by VASP's AM05: in a polycrystal 3.04 km/s lengthwise and 1.84 in shear, from a bulk modulus of 49.3 GPa, a shear modulus of 35.2 GPa and a density of 10.42 g/cm³. Its acoustic impedance is 31.7 MRayl.", "The three waves' speeds in km/s are 3.07, 1.82 and 1.80 along a; 3.12, 1.80 and 1.80 along c. Over all directions they range from 1.80 to 3.12.", "Debye temperature: 199 K, from a mean speed of 2.03 km/s, which is over the single crystal's directions and weights the slowest waves most.", "Cahill's model gives 0.40 W/(m K) at 300 K for the conductivity that its lattice would have as a glass, which is roughly the least that it could have.", "In AM05 it is a metal, whose electrons carry and scatter heat, so Slack's estimate is left out."]}, "run_times": {"this_calculation": ["The learned potential PET-OMat, finite-difference Hessian to precondition DFT's relaxation, 4 runs (2 atoms): 1 to 12 s each on 4 vCPUs (Intel Xeon), summing to 24 s.", "VASP, AM05 relaxation in a fixed cell for the elastic constants, 4 runs (2 atoms, 8,640 k-points): from 75 s (1 step) to 32 min (3 steps) on 16 vCPUs (AMD EPYC), summing to 50 min.", "Together these used 13 vCPU-hours."]}}